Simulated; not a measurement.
{"formula": "InN", "space_group": "P6_3mc", "property": "a dopant's or impurity's charge states, levels and formation energy", "of": {"defect": "Ta on In's site"}, "series": ["Guests on In's site in InN (P6_3mc)", "Ta on In's site in different crystals"], "results": {"r²SCAN": {"method": {"name": "r²SCAN supercell at one k-point, searched from several starting structures in PBEsol, corrected for its size, and set against HSE06's band edges, with the energies of the states that are stable or nearly so from a larger supercell of 140 atoms at four k-points", "program": "VASP 6.6.1 for the supercells and the alignment of the band edges, and our DFT code for the host's permittivities, gap in HSE06 and competing phases, with our own scripts for the search, the relaxations and the size correction", "known_error": "As it's run here, against 33 measured levels of 4d and 5d metals on a site (21 in Si or Ge), this method was 0.18 eV off on average, or 14% of the gap (35% at worst), and mostly too high, where guessing mid-gap is 26% off. Any that it didn't find in the gap (5) count as at its edge. That passed our mark. For impurities of all sorts it missed our pass mark in Ge, since it lacked over a fifth of the levels and it often mistook the change from one guest to another: 29 levels were 24% of the gap off on average, and mostly too high. The tests of the method as it's run here weren't blind: the calculation, and our rules for which values count, were refined after results on those cases had been seen, though nothing was fitted to them. Formation energies were checked only for 8 interstitial 3d metals in Si, and were 0.43 eV (16%) from measured ones on average, and mostly too low.", "formation_energies": "They are VASP's, all lowered by 0.06 eV, which is our DFT code's difference from it on single points at a charge of +2, each with its own elements. That is because VASP's PAW files here are lighter."}, "values": {"host_band_gap_in_HSE06_eV": 0.68, "stable_charges": [2, 1, 0], "further_charges_may_be_stable": true, "transition_levels": [{"charges": "+2/+1", "rests_on": "a hydrogen-like model with r²SCAN's band mass", "above_valence_band_eV": 0.66, "below_conduction_band_eV": 0.02, "kind": "shallow donor"}, {"charges": "+1/0", "rests_on": "a hydrogen-like model with r²SCAN's band mass", "above_valence_band_eV": 0.67, "below_conduction_band_eV": 0.01, "kind": "shallow donor"}], "formation_energy_with_fermi_level_at_valence_band_top_eV": {"+2": -2.65, "+1": -1.99, "0": -1.32}, "formation_energy_with_fermi_level_in_mid_gap_eV": -1.97, "growth_for_these_energies": {"chemical_potentials_from_elements_at_0_K_eV": {"Ta": -3.05, "In": 0.0}, "in_equilibrium_with": ["elemental In", "solid Ta₃N₅ from the Materials Project"]}}, "bader_charges": {"method": "Bader's partition of r²SCAN's density in our DFT code, on VASP's structures and spins, in units of e. They are usually much smaller than formal charges.", "by_the_cell's_charge": {"+2": {"guest": 2.52, "atom_that_it_replaces": 1.55, "nearest_neighbours": [{"element": "N", "count": 4, "mean_charge": -1.59, "in_the_perfect_crystal": -1.55}]}}}, "second_code": {"method": "Our DFT code repeated the stable states in r²SCAN as single points on VASP's structures and spins, with its own PAW files and its own energies of the elements. It then searched each for a lower electronic state, with the spin free and the atoms held. The structures, the band edges, any change in a larger supercell and any hydrogen-like estimate are taken from the first calculation, so those aren't checked.", "formation_energy_from_the_elements_in_mid_gap": {"VASP_eV": -4.97, "dft_eV": -5.02, "difference_as_percent": -1.1}, "search_by_charge": {"+2": "It found no state more than 0.05 eV lower."}}}, "HSE06": {"method": {"name": "HSE06 supercell at one k-point, with the atoms relaxed from where r²SCAN left them after a search in PBEsol, and corrected for its size, with r²SCAN's changes of energy in a larger supercell of 140 atoms at four k-points", "program": "Our DFT code, after the semilocal runs in VASP 6.6.1, with our own scripts for the search, the relaxations and the size correction", "known_error": "As it's run here, against 33 measured levels of 4d and 5d metals on a site (21 in Si or Ge), this method was 0.12 eV off on average, or 10% of the gap (32% at worst), and mostly too high, where guessing mid-gap is 26% off. Any that it didn't find in the gap (6) count as at its edge. That passed our mark. For impurities of all sorts it missed our pass mark in Ge, since it lacked over a fifth of the levels and it often mistook the change from one guest to another: 30 levels were 24% of the gap off on average, and mostly too high. The tests of the method as it's run here weren't blind: the calculation, and our rules for which values count, were refined after results on those cases had been seen, though nothing was fitted to them."}, "values": {"host_band_gap_eV": 0.68, "stable_charges": [2, 1, 0], "further_charges_may_be_stable": true, "transition_levels": [{"charges": "+2/+1", "rests_on": "a hydrogen-like model with r²SCAN's band mass", "above_valence_band_eV": 0.66, "below_conduction_band_eV": 0.02, "kind": "shallow donor"}, {"charges": "+1/0", "rests_on": "a hydrogen-like model with r²SCAN's band mass", "above_valence_band_eV": 0.68, "below_conduction_band_eV": 0.0, "kind": "shallow donor"}]}}, "DD-RSH-CAM": {"method": {"name": "DD-RSH-CAM supercell at one k-point, with the atoms relaxed from where r²SCAN left them after a search in PBEsol, and corrected for its size, with r²SCAN's changes of energy in a larger supercell of 140 atoms at four k-points", "program": "Our DFT code, after the semilocal runs in VASP 6.6.1, with our own scripts for the search, the relaxations and the size correction", "known_error": "As it's run here, against 31 measured levels of 4d and 5d metals on a site (21 in Si or Ge), this method was 0.17 eV off on average, or 13% of the gap (32% at worst), and mostly too high, where guessing mid-gap is 25% off. Any that it didn't find in the gap (6) count as at its edge. That passed our mark. It gave no value for 2 more. For impurities of all sorts it missed our pass mark in Ge, since it lacked over a fifth of the levels and it often mistook the change from one guest to another: 30 levels were 23% of the gap off on average, and mostly too high. The tests of the method as it's run here weren't blind: the calculation, and our rules for which values count, were refined after results on those cases had been seen, though nothing was fitted to them."}, "values": {"host_band_gap_eV": 0.68, "stable_charges": [2, 1, 0], "further_charges_may_be_stable": true, "transition_levels": [{"charges": "+2/+1", "rests_on": "a hydrogen-like model with r²SCAN's band mass", "above_valence_band_eV": 0.66, "below_conduction_band_eV": 0.02, "kind": "shallow donor"}, {"charges": "+1/0", "rests_on": "a hydrogen-like model with r²SCAN's band mass", "above_valence_band_eV": 0.68, "below_conduction_band_eV": 0.0, "kind": "shallow donor"}]}}}, "agreement": "The functionals r²SCAN, HSE06 and DD-RSH-CAM agree that this defect can turn positive (a donor level), and that it is stable at a charge of +2, +1 and 0. A level counts here however deep it is, and needn't dope the crystal. Further charges may be stable in each. Of the levels that can be compared, (+1/0) differs most: r²SCAN, HSE06 and DD-RSH-CAM make it shallow by the same hydrogen-like model, and differ by 1% of the gap. These results aren't independent: the hybrids start from r²SCAN's structures and spins, or from each other's, and try no other charge, and r²SCAN takes HSE06's band edges.", "formation_energy_from_the_elements_in_mid_gap": {"about": "The guest comes from its element at 0 K, and any atom that it replaces returns to its own, so no compound limits their chemical potentials. The Fermi level is in the middle of HSE06's gap, and each method has its own lowest charge there. The elements have r²SCAN's structures and magnetic orders in each method, but for weak moments and moves worth under 0.05 eV, and any change that r²SCAN found in a larger supercell is added in each. Unless it's noted otherwise, the r²SCAN and rev-vdW-DF2 values are VASP's, shifted by our DFT code's difference from it on single points in r²SCAN. The HSE06 value comes from the same code and supercells as its levels, with no dispersion forces. The rev-vdW-DF2 value comes from single points in VASP on r²SCAN's structures and spins, at each charge within 0.5 eV of the lowest in r²SCAN. HSE06's and rev-vdW-DF2's formation energies haven't been checked against measurements. HSE06's value rests on elemental Ta, and a hybrid is poorly suited to a metal with partly filled d bands.", "r²SCAN": {"program": "VASP, shifted towards our DFT code", "charge": 2, "energy_eV": -5.02}, "HSE06": {"program": "our DFT code", "charge": 2, "energy_eV": -5.05, "by_charge_with_fermi_level_at_valence_band_top_eV": {"+2": -5.73}}, "rev-vdW-DF2": {"program": "VASP, shifted towards our DFT code", "charge": 2, "energy_eV": -4.8}, "agreement": {"on_the_sign": "they agree", "spread_eV": 0.25, "spread_as_percent_of_the_mean_size": 5}}, "explaining_quantities": {"about": "These are for the first supercell, and the charges that came out stable, except those whose energy is only an estimate. Each functional relaxes from the last one's structure, and stops once it's predicted to gain under 8 meV more (16 in r²SCAN, after its first step), so distances may be a few hundredths of an Å off its own minimum, or still the last one's. One k-point can split bonds that should be equal, by as much as 6% for a soft centre in a narrow gap, and so a splitting of that size doesn't show a real distortion. A guest's move off its site may be false too. Orbitals are Kohn–Sham ones at the supercell's one k-point, which misses the band edges, and count from that functional's own valence-band top with no correction for the cell's charge, so they aren't transition levels. The nearest atoms needn't all be bonded.", "host_band_edges_on_r²SCAN's_structure_with_the_mean_potentials_aligned": {"r²SCAN": {"valence_band_top_eV": 0.0, "conduction_band_bottom_eV": 0.08}, "HSE06": {"valence_band_top_eV": -0.49, "conduction_band_bottom_eV": 0.19}}, "host_static_permittivity_in_HSE06_principal_values": [12.0, 12.0, 13.5], "r²SCAN": {"moments_and_shares": "within VASP's atomic spheres", "nearest_atoms_of_the_replaced_atom_Å": {"N": [2.16, 2.16, 2.16, 2.17]}, "by_charge": {"+2": {"nearest_atoms_Å": {"N": [1.97, 1.98, 1.98, 1.99]}, "guest_off_its_site_Å": 0.01, "largest_move_of_a_host_atom_Å": 0.2, "the_cell's_moment_μB": 0, "highest_filled_orbital": {"eV": -0.21, "percent_on_the_guest": 0}, "lowest_empty_orbital": {"eV": 1.24, "percent_on_the_guest": 2}}}}, "HSE06": {"moments_and_shares": "Hirshfeld's and Voronoi's, in our DFT code", "nearest_atoms_of_the_replaced_atom_Å": {"N": [2.16, 2.16, 2.16, 2.17]}, "by_charge": {"+2": {"nearest_atoms_Å": {"N": [1.96, 1.97, 1.97, 1.97]}, "guest_off_its_site_Å": 0.01, "largest_move_of_a_host_atom_Å": 0.22, "the_cell's_moment_μB": 0, "highest_filled_orbital": {"eV": -0.26, "percent_on_the_guest": 0}, "lowest_empty_orbital": {"eV": 1.86, "percent_on_the_guest": 1}}}}, "DD-RSH-CAM": {"moments_and_shares": "Hirshfeld's and Voronoi's, in our DFT code", "nearest_atoms_of_the_replaced_atom_Å": {"N": [2.16, 2.16, 2.16, 2.17]}, "by_charge": {"+2": {"nearest_atoms_Å": {"N": [1.95, 1.96, 1.97, 1.97]}, "guest_off_its_site_Å": 0.01, "largest_move_of_a_host_atom_Å": 0.22, "the_cell's_moment_μB": 0, "highest_filled_orbital": {"eV": -0.28, "percent_on_the_guest": 0}, "lowest_empty_orbital": {"eV": 2.02, "percent_on_the_guest": 1}}}}}, "structure": {"host": {"relaxed_in": "r²SCAN", "relaxed_by": "our DFT code", "cell": {"a": 3.547, "c": 5.722}, "sites": [["In", "2b", "1/3", "2/3", 0], ["N", "2b", "1/3", "2/3", 0.3794]], "starting_structure": "a measured one from the Crystallography Open Database"}, "defect_in_r²SCAN": {"supercell_vectors_Å": [[10.642, 0.0, 0.0], [5.321, 9.217, 0.0], [0.0, 0.0, 11.444]], "the_16_nearest_atoms_from_the_guest_by_charge_Å": {"+2": [["N", -0.01, 0.0, 1.97], ["N", 1.63, -0.93, -0.63], ["N", 0.01, 1.88, -0.63], ["N", -1.64, -0.94, -0.63], ["In", 1.8, -1.04, 2.86], ["In", 1.76, -1.02, -2.89], ["In", -0.01, 2.08, 2.86], ["In", -0.01, 2.04, -2.89], ["N", -0.01, -0.01, -3.54], ["In", -1.81, -1.04, 2.86], ["In", -1.78, -1.03, -2.89], ["In", -1.76, -3.1, 0.01], ["In", 3.57, 0.03, 0.01], ["In", 1.77, -3.1, 0.01], ["In", -3.57, 0.03, 0.01], ["In", 1.81, 3.08, 0.01]]}}}, "notes": {"on all the methods": ["Charges from +2 to 0 were calculated, in a supercell of 72 atoms whose images lie 10.6 Å apart. There, at one mean-value k-point, away from Γ, VASP relaxed 14 defect structures with PBEsol, and then, with r²SCAN, the best at each charge that the defect held. A relaxation stops, often at its first step in the second functional, once it is predicted to gain under 4 meV more in the first or 8 meV in the second (16 after its first step), and that gain is counted. One that runs out of steps may have up to 50 meV left. The size correction (after Kumagai and Oba) uses a static permittivity of 12.0 to 13.5 by axis, from our DFT code's perturbation theory with HSE06. That permittivity may not be converged. Of the structures in PBEsol, 4 began from random distortions, at a charge of +2. Where PBEsol left other forms near the best there, the lowest few were relaxed in r²SCAN too. That stage found no clearly lower state that is counted.", "With so narrow a gap in r²SCAN the bands are far from parabolic, so the band mass is rough, and so is a shallow level's depth.", "Only the nearest neighbours are listed, so longer bonds may be left out.", "Every value leaves out spin–orbit coupling. It is strong in the 5d shell of Ta, so any level or spin that involves that shell is less sure.", "The host was relaxed with its symmetry kept. On a coarser k-mesh that both codes took, VASP's gap with the supercell's PAW files differs from our DFT code's in HSE06 by −0.010 eV (−1.4%), and in DD-RSH-CAM by +0.002 eV (+0.3%).", "DD-RSH-CAM's share of exact exchange comes from the electronic permittivity in HSE06, since r²SCAN nearly closes the gap, and wasn't made self-consistent. Fitted to the screening in the random-phase approximation on r²SCAN's bands, its inverse range is 1.35 Å⁻¹.", "The search can still miss a lower structure. In 91 settled defects of a random sample, twelve further random starting structures at each charge that they held lowered the least energy at some Fermi level by over 0.1 eV in 11, in r²SCAN's first supercell. The median of those falls was 0.4 eV (17% of the gap), and the largest 1.9 eV. Counting unstable charges too, 27 of 424 states fell by over 0.1 eV. This record's values include no such further random structures.", "To scale any error here, 0.1 eV is 15% of this crystal's gap in HSE06. The tests and other runs of ours that the methods' notes cite mostly used earlier builds of the programs."], "on r²SCAN": ["Its formation energy is below zero at every Fermi level, so either the crystal takes up this defect in bulk, or a competing phase that would limit it isn't listed.", "Aligned by the mean electrostatic potential, HSE06's valence-band top lies 0.49 eV below r²SCAN's, and its conduction-band bottom 0.11 eV above r²SCAN's, whose gap is 0.08 eV with the supercell's settings. Unless it is said below, a deep level stays put while those edges move, so its depth changes by that edge's shift.", "With r²SCAN, VASP also relaxed the states that are stable or nearly so in a larger supercell, of 140 atoms whose images lie 13.6 Å apart, and corrected them likewise. That changed their energies by −0.04 eV at +2. In that cell they and the perfect crystal were last relaxed with four k-points in place of one, which by itself changed their energies by up to 0.01 eV. The results include those changes, while the structures are the first cell's. Any other charge takes the change of the nearest one that was repeated. Counting from the valence-band top, the first cell alone gave (+2/+1) shallow, about 0.021 eV from the conduction-band bottom by a hydrogen-like model; (+1/0) shallow, under 0.01 eV from the conduction-band bottom by a hydrogen-like model.", "The level (+2/+1) is shallow: no deeper state of its electron was found by a search that began in PBEsol, and a hydrogen-like model with a calculated band mass of 0.062 free-electron masses binds it by roughly 0.021 eV. The level (+1/0) is shallow: no deeper state of its electron was found by a search that began in PBEsol, and a hydrogen-like model with a calculated band mass of 0.062 free-electron masses binds it by under 0.01 eV.", "At a charge of +2, it has 4 N at 1.98 Å, where In had 4 N at 2.16 Å.", "By these energies the crystal can't form from N₂ at 1000 K and 1 bar (−1.03 eV for N), so the growth that needs the least of that gas is taken, whether or not it is the best.", "Where Ta has a partly filled d or f shell, its levels are less sure, since r²SCAN misplaces such a shell. No run was made at a negative charge, since the search stops where PBEsol shows no level of the defect's own for more electrons, so such a state isn't ruled out.", "The chemical potentials rest on energies at 0 K in r²SCAN, by our DFT code, of the elements, the host and any competing phases, each relaxed within its symmetry and searched for lower magnetic states in small cells. Those phases were picked from lists of known and predicted crystals by earlier calculations and learned potentials' estimates, so one may have been missed. Unmeasured cells that seem to be only the host with a little of the guest weren't counted."], "on HSE06": ["Our DFT code then relaxed the perfect cell and two of the defect's structures in HSE06, on the same lattice. The perfect cell's atoms hardly moved. The valence-band top and the gap of 0.68 eV are HSE06's by our DFT code for the crystal's own cell, whose atoms were relaxed likewise, but on a k-mesh and with its symmetry kept. That hardly changed the gap.", "At each structure's end our DFT code searched for a lower electronic state, with the net spin free. The atoms were held in that search, so it can miss a state that is lower only once they have moved. For the states that count it found none more than 0.03 eV lower.", "With r²SCAN, VASP also relaxed the states that are stable or nearly so in a larger supercell, of 140 atoms whose images lie 13.6 Å apart, and corrected them likewise. That changed their energies by −0.04 eV at +2. In that cell they and the perfect crystal were last relaxed with four k-points in place of one, which by itself changed their energies by up to 0.01 eV. HSE06 wasn't run in that cell, and its energies at those charges are given the same changes. Any other charge takes the change of the nearest one that was repeated.", "As the Fermi level rises through the gap, the defect's charge goes from +2 to +1, then 0. (+2/+1) is shallow: no deeper state of its electron was found, and a hydrogen-like model with a calculated band mass of 0.062 free-electron masses binds it by roughly 0.021 eV. (+1/0) is shallow: no deeper state of its electron was found, and a hydrogen-like model with a calculated band mass of 0.062 free-electron masses binds it by under 0.01 eV. No negative state was found to be stable in the gap.", "Counting from the valence-band top, the study from r²SCAN's energies, in the same gap, has (+2/+1) shallow, about 0.021 eV from the conduction-band bottom by a hydrogen-like model; (+1/0) shallow, under 0.01 eV from the conduction-band bottom by a hydrogen-like model.", "At a charge of +2, it has 4 N at 1.97 Å, where In had 4 N at 2.16 Å.", "In HSE06 some of the charge is in a band at a charge of +1, so that state is left out.", "The defect's own relaxation in HSE06 gained 0.01 eV at +2.", "Where Ta has a partly filled d or f shell, its levels are less sure, since its starting structures and spins come from semilocal functionals, and a hybrid too can misplace such a shell. No run was made at a negative charge, since the search stops where PBEsol shows no level of the defect's own for more electrons, so such a state isn't ruled out.", "These further numbers aren't settled. A state at a charge of +1 isn't counted, since some of the charge is in a band. If it is counted, then by HSE06's own states, at +2 and +1, (+2/+1) lies 0.76 eV inside the conduction band. The energy of so spread an electron depends on the cell. At its one k-point, the perfect crystal's lowest empty level lies 1.30 eV above the conduction-band bottom, and the electron gains up to 0.12 eV by exchange with itself.", "A shallow level's depth isn't the hybrid's own, since the model takes the mass and permittivity that the study in r²SCAN used."], "on DD-RSH-CAM": ["Our DFT code then relaxed the perfect cell and two of the defect's structures in DD-RSH-CAM, on the same lattice. The perfect cell's atoms hardly moved. The valence-band top and the gap of 0.68 eV are DD-RSH-CAM's by our DFT code for the crystal's own cell, whose atoms were relaxed likewise, but on a k-mesh and with its symmetry kept. That hardly changed the gap. DD-RSH-CAM's share of exact exchange falls from 100% at short range to 14% at long range, which is the inverse of the crystal's electronic permittivity, and is half way between at 0.4 Å.", "At each structure's end our DFT code searched for a lower electronic state, with the net spin free. The atoms were held in that search, so it can miss a state that is lower only once they have moved. For the states that count it found none more than 0.03 eV lower.", "With r²SCAN, VASP also relaxed the states that are stable or nearly so in a larger supercell, of 140 atoms whose images lie 13.6 Å apart, and corrected them likewise. That changed their energies by −0.04 eV at +2. In that cell they and the perfect crystal were last relaxed with four k-points in place of one, which by itself changed their energies by up to 0.01 eV. DD-RSH-CAM wasn't run in that cell, and its energies at those charges are given the same changes. Any other charge takes the change of the nearest one that was repeated.", "As the Fermi level rises through the gap, the defect's charge goes from +2 to +1, then 0. (+2/+1) is shallow: no deeper state of its electron was found, and a hydrogen-like model with a calculated band mass of 0.062 free-electron masses binds it by roughly 0.021 eV. (+1/0) is shallow: no deeper state of its electron was found, and a hydrogen-like model with a calculated band mass of 0.062 free-electron masses binds it by under 0.01 eV. No negative state was found to be stable in the gap.", "Counting from the valence-band top, the study from r²SCAN's energies, in HSE06's gap of 0.7 eV, has (+2/+1) shallow, about 0.021 eV from the conduction-band bottom by a hydrogen-like model; (+1/0) shallow, under 0.01 eV from the conduction-band bottom by a hydrogen-like model.", "At a charge of +2, it has 4 N at 1.96 Å, where In had 4 N at 2.16 Å.", "In DD-RSH-CAM some of the charge is in a band at a charge of +1, so that state is left out.", "The defect's own relaxation in DD-RSH-CAM gained 0.01 eV at +2.", "Where Ta has a partly filled d or f shell, its levels are less sure, since its starting structures and spins come from semilocal functionals, and a hybrid too can misplace such a shell. No run was made at a negative charge, since the search stops where PBEsol shows no level of the defect's own for more electrons, so such a state isn't ruled out.", "These further numbers aren't settled. A state at a charge of +1 isn't counted, since some of the charge is in a band. If it is counted, then by DD-RSH-CAM's own states, at +2 and +1, (+2/+1) lies 0.79 eV inside the conduction band. The energy of so spread an electron depends on the cell. At its one k-point, the perfect crystal's lowest empty level lies 1.47 eV above the conduction-band bottom, and the electron gains up to 0.24 eV by exchange with itself.", "A shallow level's depth isn't the hybrid's own, since the model takes the mass and permittivity that the study in r²SCAN used."]}, "run_times": ["HSE06 single point, with a search for lower states, in our DFT code (72 atoms): 283 s on 8 vCPUs (AMD EPYC).", "HSE06 relaxation, with a search for lower states, in our DFT code, 3 runs (72 atoms): 118 to 631 s each on 8 vCPUs (AMD EPYC).", "HSE06 band edges of the host in our DFT code (4 atoms): 7 s on 16 vCPUs (AMD EPYC).", "HSE06 relaxation of the host's own cell in our DFT code (4 atoms): 11 s on 8 vCPUs (AMD EPYC).", "DD-RSH-CAM single point, with a search for lower states, in our DFT code (72 atoms): 389 s on 8 vCPUs (AMD EPYC).", "DD-RSH-CAM relaxation, with a search for lower states, in our DFT code, 3 runs (72 atoms): 257 to 768 s each on 8 vCPUs (AMD EPYC).", "DD-RSH-CAM band edges of the host in our DFT code, 2 runs (4 atoms): 10 to 19 s each on 16 vCPUs (AMD EPYC, Intel Xeon).", "DD-RSH-CAM relaxation of the host's own cell in our DFT code (4 atoms): 12 s on 8 vCPUs (AMD EPYC).", "HSE06 single point of a reference in our DFT code, 2 runs (1 atoms): 24 to 34 s each on 8 vCPUs (AMD EPYC).", "r²SCAN single point, with a search for lower states, in our DFT code, 2 runs (72 atoms): 39 to 44 s each on 8 vCPUs (AMD EPYC).", "r²SCAN single point of a reference in our DFT code, 2 runs (1 atoms): 5 s each on 8 vCPUs (AMD EPYC)."]}